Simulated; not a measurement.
{"material": "amorphous B₆₉Ca₃₁ oxide", "nominal_atomic_percent": {"B": 29.42, "Ca": 13.22, "O": 57.36}, "how_its_cells_were_made": "The learned potential PET-MAD-S 1.6 cooled 6 melts of about 102 atoms (starting temperature 2600 to 3100 K) at 70 to 86 K/ps, with its pressure corrected to DFT's, to 45% of their starting temperature, and then to 300 K in a few ps. VASP, in r²SCAN+rVV10 without spin, then relaxed each glass's atoms and volume at 0 K. Springs kept the hot anions from pairing. So fast a quench leaves more disorder than a real glass has, and the composition may really crystallise or unmix.", "cell": "Number 4 of 6. One cell's values scatter about the glass's.", "atoms_in_the_cell": {"B": 30, "Ca": 14, "O": 59}, "structure": {"method": "A learned potential's quench, last relaxed in r²SCAN+rVV10 by our DFT code.", "cubic_cell_side_angstrom": 10.575, "positions_angstrom": {"B": [[4.37, 10.36, 10.26], [7.28, 10.2, 2.21], [10.18, 7.79, 3.03], [0.95, 0.93, 7.3], [1.59, 3.9, 9.85], [4.42, 1.9, 4.2], [6.62, 1.9, 7.3], [2.32, 6.16, 0.04], [8.49, 6.4, 10.54], [3.01, 0.49, 1.32], [0.24, 9.66, 4.66], [9.5, 2.24, 7.87], [7.67, 4.14, 0.63], [5.78, 3.59, 5.34], [9.58, 2.91, 10.01], [1.74, 3.08, 7.44], [1.15, 2.84, 2.99], [4.48, 8.31, 4.03], [4.94, 10.49, 2.98], [4.69, 6.17, 9.44], [6.87, 6.86, 8.7], [8.73, 8.72, 10.3], [3.56, 7.86, 6.15], [8.33, 9.73, 4.59], [0.08, 7.51, 0.38], [2.72, 4.16, 1.5], [1.1, 7.92, 6.34], [5.41, 4.6, 1.54], [1.98, 1.07, 4.59], [9.7, 5.92, 4.56]], "Ca": [[10.23, 0.5, 2.07], [4.29, 2.98, 9.75], [10.06, 3.4, 5.41], [5.45, 7.83, 1.07], [5.97, 9.35, 7.42], [2.26, 8.78, 8.92], [7.28, 0.89, 9.84], [2.23, 8.68, 1.93], [6.89, 4.54, 7.59], [7.21, 6.95, 5.2], [3.93, 5.44, 3.74], [10.54, 4.91, 1.61], [10.44, 5.56, 8.11], [9.34, 9.79, 7.32]], "O": [[3.85, 8.44, 7.3], [6.88, 7.13, 7.4], [3.97, 7.7, 2.95], [2.26, 3.65, 2.81], [7.87, 6.03, 9.22], [4.59, 7.5, 5.21], [7.73, 9.55, 3.36], [2.2, 3.38, 0.43], [3.86, 0.97, 0.3], [1.09, 2.06, 4.17], [5.92, 10.04, 1.93], [10.51, 7.2, 1.87], [0.14, 8.69, 5.72], [7.32, 0.75, 7.37], [6.08, 4.89, 5.43], [1.69, 0.3, 1.22], [9.55, 10.45, 4.64], [0.99, 10.35, 7.91], [8.2, 9.39, 9.28], [4.19, 3.98, 1.47], [8.39, 3.06, 0.13], [2.11, 3.09, 8.77], [9.92, 6.47, 10.28], [1.75, 5.3, 9.62], [6.46, 2.6, 6.06], [9.1, 5.65, 5.75], [5.74, 7.15, 9.47], [3.69, 6.57, 10.29], [4.88, 5.03, 8.8], [0.01, 3.78, 10.01], [1.12, 4.07, 6.81], [9.55, 1.78, 9.2], [6.16, 2.54, 8.42], [4.7, 3.23, 4.55], [0.85, 7.49, 7.57], [3.59, 10.5, 2.45], [10.19, 1.47, 6.95], [8.96, 3.41, 7.55], [1.46, 10.41, 4.78], [5.31, 10.48, 9.31], [9.34, 7.17, 3.94], [2.29, 7.62, 5.64], [10.09, 8.82, 0.08], [4.97, 9.55, 4.13], [3.3, 1.32, 4.68], [3.78, 9.2, 0.07], [1.51, 7.45, 0.09], [5.66, 5.71, 2.24], [8.25, 5.32, 0.95], [7.99, 7.7, 0.4], [0.06, 2.74, 2.22], [10.48, 5.06, 3.9], [7.8, 9.14, 5.68], [8.1, 0.23, 1.35], [0.26, 8.97, 3.3], [6.34, 3.86, 0.78], [1.94, 1.79, 6.9], [2.3, 5.57, 1.4], [5.32, 1.25, 3.43]]}}, "density": {"method": "The volume that VASP's r²SCAN+rVV10 gave after the learned potential's quench.", "known_error": "It was 4% from the measured density (root mean square) in 45 oxide glasses and dense films.", "g_per_cm3": 2.57}, "thermal_conductivity": {"method": "Calculated by the harmonic theory of Allen and Feldman, in r²SCAN+rVV10 without spin, by our plane-wave PAW DFT code. That relaxed the cell's atoms again at its volume, to 0.003 eV/Å, and found its force constants by perturbation theory, at 500 eV and Γ. They were interpolated to 4×4×4 wavevectors, with the long-ranged forces of the Born charges. A mode's diffusivity sums its couplings to the others by the heat flux, and we gave that sum's delta function a Gaussian's standard deviation of 1.7 meV, which is four spacings of the lower half of the modes. The modes have Bose–Einstein statistics, and the structure is frozen at every temperature. Anharmonicity, the long free paths of sound waves, any electrons' heat and a film's interfaces are left out.", "known_error": "It usually reads low, and it failed its check on films. For about 55 bulk oxide glasses at room temperature, it gave a median 0.8 of the measured value, and 0.65 to 1.1 for eight in ten. About a quarter of those were measured as diffusivities, which we multiplied by our own heat capacities. For 19 oxide and nitride films the median was 0.8 too, but that range was 0.5 to 1.6, and it predicted the changes between one laboratory's films no better than assuming none. In–Zn and In–Ga–Zn oxides read 0.45 to 0.75, and no oxide of Hf or Zr could be checked. Other temperatures are nearly unchecked, and the cold values can be much lower still, as Si₃N₄'s was at 100 K.", "at_300_k_w_per_m_k": 0.762, "along_x_y_and_z_at_300_k_w_per_m_k": [0.929, 0.687, 0.671], "by_temperature_w_per_m_k": {"100 K": 0.424, "150 K": 0.559, "200 K": 0.647, "250 K": 0.711, "300 K": 0.762, "400 K": 0.838, "500 K": 0.892, "600 K": 0.93}}, "dielectric_response": {"method": "Perturbation theory in r²SCAN+rVV10 by our DFT code, on a shifted 2×2×2 mesh, with the ions' part from the harmonic modes at Γ. One soft mode can dominate that part in a cell.", "known_error": "These weren't themselves checked against measurements. In 356 oxide cells both constants were a median 2% above those of a method in VASP, whose static constant erred by about 25% against measured oxides. That one was 1.6 to 1.8 times too high for five of nine films with much La or Zr, and only 0.4 to 0.6 of the four highest measured constants, those of Nb₂O₅, SrTa₂O₆, LaLuO₃ and a bismuth borate.", "electronic_dielectric_constant": 2.61, "static_dielectric_constant": 8.19, "mean_born_charges_e": {"B": 2.21, "Ca": 2.38, "O": -1.69}}, "run_times": ["r²SCAN+rVV10 relaxation, perturbation theory with a field and Allen–Feldman sums in our DFT code (103 atoms): 477 s on 16 vCPUs (AMD EPYC)."]}